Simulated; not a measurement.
{"formula": "ZrFeAs", "space_group": "Pnma", "property": "relaxed structure and formation energy", "method": {"name": "r²SCAN", "program": "dft", "known_error": "On magnetic metals in our tests, it missed measured formation enthalpies by 0.08 eV per atom and volumes by 2% on average. Its competing phases and elements may have used any of our builds. Put on one zero, their energies agreed within 0.13 meV per atom in nine of ten, but about one magnetic run in fifty ended in another state."}, "notes": ["A learned potential took the relaxation's first steps, and DFT finished it. No distortion of lower symmetry was looked for, except any that an order of spins or orbitals brings, so the crystal may be unstable against one.", "The hull is built from a list of measured and predicted phases of these elements, in the same method. Most of those were relaxed by a learned potential and then loosely by DFT, which in a few left the potential's cell as it was.", "In our tests the cohesive energies of 22 transition metals missed by 0.4 eV per atom on average, and a compound carries its elements' errors in proportion.", "The states at the Fermi level are averaged over about 0.1 eV.", "r²SCAN puts the magnetic metals Cr, Fe and Co too low in energy beside many of their compounds, so one that has been made can seem unstable, most of all where that element is among its competing phases. In our tests, the formation energies of CoSb, Co₂P, Zr₂Co, HfCo₂, FeGe, FeSi and Cr₃Si lay about 0.1 to 0.2 eV per atom above measured ones, but those of Pt's alloys with Cr or Fe (CrPt₃, FePt, FePt₃ and Fe₃Pt) lay about as far below.", "r²SCAN can give a metal moments that are too large, or that the real one lacks, and can choose the wrong order."], "structure": {"cell": {"a": 6.601, "b": 3.711, "c": 7.845}, "sites": [["Zr", "4c", 0.0387, 0.25, 0.1695], ["Fe", "4c", 0.1278, 0.25, 0.5583], ["As", "4c", 0.2616, 0.25, 0.8681]], "relaxed_in": "r²SCAN", "before_relaxation": {"source": "a calculated one from the Materials Project", "space_group": "Pnma", "cell": {"a": 6.521, "b": 3.911, "c": 7.345}, "sites": [["Zr", "4c", 0.014, 0.25, 0.1898], ["Fe", "4c", 0.1493, 0.25, 0.567], ["As", "4c", 0.2748, 0.25, 0.8886]]}}, "values": {"formation_energy_eV_per_atom": -0.77, "energy_above_hull_meV_per_atom": 117, "cohesive_energy_eV_per_atom": 5.18, "band_gap_eV": 0.0, "states_at_fermi_level_per_eV_per_atom": 0.34, "unenhanced_sommerfeld_coefficient_mJ_per_K2_per_mol_of_atoms": 0.81, "density_g_per_cm3": 7.67, "volume_Å3_per_atom": 16.01, "magnetic_order": "antiferromagnetic", "kind_of_order_is_decided_in_this_method": true, "net_moment_μB_per_formula_unit": 0.0, "dimensions_of_bonding": 3, "is_polar": false, "nearest_neighbours_Å": {"Fe–As": 2.49, "Zr–As": 2.73}, "neighbours": {"Zr": "5 As (2 at 2.73, 2 at 2.76 and 1 at 2.78 Å), 6 Fe at 3.01 to 3.25 Å and 4 Zr (2 at 3.28 and 2 at 3.53 Å)", "Fe": "4 As (3 at 2.49 and 1 at 2.59 Å), 2 Fe at 2.67 Å and 6 Zr at 3.01 to 3.25 Å [FeAs₄ tetrahedron, angles 96 to 118°]", "As": "4 Fe (3 at 2.49 and 1 at 2.59 Å) and 5 Zr (2 at 2.73, 2 at 2.76 and 1 at 2.78 Å)"}, "lowest_mixture_of_other_formulas": [{"formula": "ZrAs", "space_group": "P6_3/mmc", "share_of_atoms": 0.667, "formation_energy_eV_per_atom": -1.332, "structure_is_from": "the Materials Project"}, {"formula": "Fe", "share_of_atoms": 0.333}], "energy_above_that_mixture_meV_per_atom": 117}, "notes_on_the_results": {"notes": ["Through its 5 As, Zr shares edges with 6 Zr and 6 Fe, and corners with 8 Zr (Zr–As–Zr 137 to 138°) and 8 Fe. Through its 4 As, Fe shares edges with 6 Zr and 2 Fe, and corners with 8 Zr and 8 Fe (Fe–As–Fe 96 to 132°).", "The formation energy is relative to ω-Zr (lower in r²SCAN than its usual form), ferromagnetic bcc Fe and black As (not its usual form).", "Another structure of this formula, one built by analogy with a form of ZrRuAs, in space group P-62m, lies 2 meV per atom below the crystal, which counts as a tie, and has nearly the same volume."]}, "run_times": {"relaxation_and_ground_state": ["The learned potential PET-OMat, first guess at the structure, which DFT may not use (12 atoms): 10 s on 4 vCPUs (Intel Xeon).", "r²SCAN single point, 9 runs (12 atoms): from 12 s (168 k-points, light settings) to 34 s (168 k-points, spin-polarised, light settings) on 4 vCPUs (AMD EPYC), summing to 3.5 min.", "r²SCAN single point, 12 runs (spin-polarised): from 8 s (12 atoms, 168 k-points, light settings) to 69 s (24 atoms, 224 k-points) on 16 vCPUs (AMD EPYC), summing to 5.0 min.", "r²SCAN relaxation, 5 runs (spin-polarised): from 18 s (12 atoms, 200 k-points, 4 steps) to 45 s (12 atoms, 224 k-points, 11 steps) on 16 vCPUs (AMD EPYC), summing to 3.0 min.", "r²SCAN single point with band energies (12 atoms, 448 k-points, bands at 304 k-points, spin-polarised): 40 s on 16 vCPUs (AMD EPYC).", "Together these used 2.5 vCPU-hours."]}}